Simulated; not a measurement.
{"formula": "Tl3Pb2NbS6", "space_group": "C2/m", "property": "effective masses", "method": {"name": "r²SCAN+rVV10 without spin–orbit coupling or phonons, as the bare bands' conductivity masses, averaged over each edge's carriers at 300 K", "program": "The DFT code and BoltzTraP2 26.3.1", "known_error": "In our tests against HSE06 with spin–orbit coupling, r²SCAN's mean masses were 8% off for the electrons of 12 semiconductors and 13% off for the holes of nine, which were mostly too light."}, "notes": ["A carrier's mass is the harmonic mean over directions.", "The distance to the next band is the least at one k-point, among the states within 0.1 eV of the edge.", "Spin–orbit coupling on its heavy atoms can change the masses markedly.", "Coordinates of k are in the reciprocal axes of the conventional cell.", "The remaining notes are on the crystal's structure and ground state.", "Without spin–orbit coupling, a narrow gap in r²SCAN+rVV10 of a compound of Sb, Te, Hg or Tl can be too wide as well as too narrow."], "structure": {"cell": {"a": 7.081, "b": 12.083, "c": 7.451, "beta": 107.64}, "sites": [["Tl", "2a", 0, 0, 0], ["Tl", "4g", 0, 0.328, 0], ["Pb", "4h", 0, 0.166, 0.5], ["Nb", "2d", 0, 0.5, 0.5], ["S", "4i", 0.2826, 0, 0.7128], ["S", "8j", 0.2108, 0.3552, 0.6999]], "relaxed_in": "r²SCAN+rVV10", "starting_structure": "a calculated one from the Alexandria database"}, "values": {"electron_mass_mₑ": 1.6, "electron_masses_by_direction_mₑ": {"at 15° from [101]": 1.3, "along b": 1.7, "at 12° from [10−1]": 1.8}, "electron_density_of_states_mass_mₑ": 4.5, "effective_density_of_conduction_states_at_300_K_per_cm3": 2.4e+20, "conduction_bottom_at": "zone-boundary point k = (0.5, 0.5, 0)", "distance_to_the_next_conduction_band_eV": 0.04, "hole_mass_mₑ": 0.32, "hole_masses_by_direction_mₑ": {"at 12° from [101]": 0.2, "along b": 0.44, "at 15° from [10−1]": 0.49}, "hole_density_of_states_mass_mₑ": 0.38, "effective_density_of_valence_states_at_300_K_per_cm3": 5.8e+18, "valence_top_at": "zone-boundary point k = (0, 0, 0.5)", "distance_to_the_next_valence_band_eV": 0.42}, "ground_state": {"method": "r²SCAN+rVV10", "program": "dft", "energy_above_hull_meV_per_atom": 6, "magnetic_order": "none"}, "notes_on_the_results": {"notes": ["The conduction band comes within 0.02 eV of its bottom at the zone-boundary point k = (0, 0, 0.5) too."]}, "run_times": {"this_property": ["r²SCAN+rVV10 single point with band energies, 6 runs (12 atoms, 84 k-points): from 10 s (bands at 270 k-points) to 69 s (bands at 320 k-points) on 16 vCPUs, summing to 2.4 min.", "BoltzTraP2, band interpolation and Boltzmann transport (12 atoms, 4 bands, 726 irreducible k-points): 22 s on 4 vCPUs (AMD EPYC).", "Together these used 39 vCPU-minutes."]}}